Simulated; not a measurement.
{"formula": "SrMgZnIn2", "space_group": "I4mm", "property": "relaxed structure and formation energy", "method": {"name": "r²SCAN", "program": "dft", "known_error": "On alloys and other crystals with few anions or none in our tests, it missed measured formation enthalpies by 0.05 eV per atom and volumes by 1.5% on average. Its competing phases and elements may have used any of our builds. Put on one zero, their energies agreed within 0.13 meV per atom in nine of ten, but about one magnetic run in fifty ended in another state."}, "notes": ["A learned potential took the relaxation's first steps, and DFT finished it. No distortion of lower symmetry was looked for, except any that an order of spins or orbitals brings, so the crystal may be unstable against one.", "The hull is built from a list of measured and predicted phases of these elements, in the same method. Most of those were relaxed by a learned potential and then loosely by DFT, which in a few left the potential's cell as it was.", "The states at the Fermi level are averaged over about 0.1 eV.", "Our list of phases has no other structure of this formula, so none was compared."], "values": {"formation_energy_eV_per_atom": -0.322, "energy_above_hull_meV_per_atom": 102, "cohesive_energy_eV_per_atom": 2.28, "band_gap_eV": 0.0, "states_at_fermi_level_per_eV_per_atom": 0.41, "unenhanced_sommerfeld_coefficient_mJ_per_K2_per_mol_of_atoms": 0.97, "density_g_per_cm3": 5.25, "volume_Å3_per_atom": 25.72, "magnetic_order": "none", "dimensions_of_bonding": 3, "is_polar": true, "nearest_neighbours_Å": {"Mg–Zn": 2.65, "Zn–In": 2.82, "Sr–Zn": 3.47}, "neighbours": {"Sr": "4 Zn at 3.47 Å, 4 Mg at 3.53 Å and 8 In (4 at 3.68 and 4 at 3.98 Å)", "Mg": "1 Zn at 2.65 Å, 4 In at 2.94 Å and 4 Sr at 3.53 Å", "Zn": "1 Mg at 2.65 Å, 4 In at 2.82 Å and 4 Sr at 3.47 Å", "In": "2 Zn at 2.82 Å, 2 Mg at 2.94 Å, 4 In at 3.24 Å and 4 Sr (2 at 3.68 and 2 at 3.98 Å) [distorted cuboctahedron]"}, "lowest_mixture_of_other_formulas": [{"formula": "SrIn2", "space_group": "P6_3/mmc", "share_of_atoms": 0.45, "formation_energy_eV_per_atom": -0.621, "structure_is_from": "the Materials Project"}, {"formula": "MgZn2", "space_group": "P6_3/mmc", "share_of_atoms": 0.3, "formation_energy_eV_per_atom": -0.165, "structure_is_from": "the Materials Project"}, {"formula": "SrMg2In2", "space_group": "I4/mmm", "share_of_atoms": 0.25, "formation_energy_eV_per_atom": -0.382, "structure_is_from": "the Materials Project"}], "energy_above_that_mixture_meV_per_atom": 102}, "structure": {"cell": {"a": 4.581, "c": 12.257}, "sites": [["Sr", "2a", 0, 0, 0], ["Mg", "2a", 0, 0, 0.3848], ["Zn", "2a", 0, 0, 0.601], ["In", "4b", 0, 0.5, 0.2346]], "relaxed_in": "r²SCAN", "before_relaxation": {"source": "a calculated one from the Open Quantum Materials Database", "space_group": "I4mm", "cell": {"a": 4.643, "c": 12.228}, "sites": [["Sr", "2a", 0, 0, 0], ["Mg", "2a", 0, 0, 0.3866], ["Zn", "2a", 0, 0, 0.6026], ["In", "4b", 0, 0.5, 0.2371]]}}, "notes_on_the_results": {"notes": ["The formation energy is relative to fcc Sr (ferromagnetic in r²SCAN, unlike the real metal; the moments lower that metal by about 8 meV per Sr atom), hcp Mg, hcp Zn and tetragonal In.", "No moments survive from a start with parallel spins."]}, "run_times": {"relaxation_and_ground_state": ["The learned potential PET-MAD, first guess at the structure, which DFT may not use (5 atoms): 9 s on 4 vCPUs (AMD EPYC).", "r²SCAN single point, 4 runs (5 atoms): from 8 s (243 k-points, light settings) to 17 s (800 k-points) on 4 vCPUs (Intel Xeon), summing to 48 s.", "r²SCAN relaxation (5 atoms, 288 k-points, 9 steps): 37 s on 4 vCPUs (Intel Xeon).", "r²SCAN single point with band energies (5 atoms, 400 k-points, bands at 153 k-points): 26 s on 4 vCPUs (Intel Xeon).", "Together these used 8.0 vCPU-minutes."]}}